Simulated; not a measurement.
{"formula": "YSiBO5", "space_group": "P3_121", "property": "spin–orbit splittings at the band edges", "method": {"name": "r²SCAN with spin–orbit coupling", "program": "dft", "known_error": "In our tests on 11 semiconductors with no atom heavier than tellurium, r²SCAN's split-off energies were typically 5% under the measured ones (in Carrier and Wei, arXiv:cond-mat/0403409), while its gaps are usually too narrow, and its spin splittings have had only one test against measurement (Sakano et al., arXiv:1205.3005)."}, "notes": ["The bands, and so the gap, were made self-consistent with spin–orbit coupling, with no atom moved.", "The remaining notes are on the crystal's structure and ground state.", "The gap in r²SCAN is typically 20 to 30% too narrow, by our tests."], "caution": "The crystal's structure or ground state is in some doubt; see the notes after the results.", "structure": {"cell": {"a": 6.58, "c": 6.678}, "sites": [["Y", "3a", 0.4132, 0, "1/3"], ["Si", "3b", 0.4313, 0, "5/6"], ["B", "3a", 0.8901, 0, "1/3"], ["O", "3b", 0.9547, 0, "5/6"], ["O", "6c", 0.1377, 0.619, 0.3402], ["O", "6c", 0.1616, 0.3567, 0.0312]], "relaxed_in": "r²SCAN", "starting_structure": "a guess, made by putting other elements into another crystal's structure, and relaxing or resizing it with learned potentials"}, "values": {"r²SCAN_gap_without_the_coupling_eV": 5.63, "r²SCAN_gap_with_the_coupling_eV": 5.63, "valence_top_at": "Γ", "conduction_bottom_at": "Γ", "valence_spin_splitting_meV": 0, "valence_spin_splitting_coefficient_α_eV_Å": "under 0.05", "conduction_spin_splitting_meV": 0, "conduction_spin_splitting_coefficient_α_eV_Å": "under 0.05"}, "ground_state": {"method": "r²SCAN", "program": "dft", "energy_above_hull_meV_per_atom": 35, "magnetic_order": "none"}, "notes_on_the_results": {"notes": ["Without the coupling, the conduction edge at Γ has three levels within 58 meV. With it, the second pair of levels there lies 38 meV higher than the first, and the third 78 meV higher. The closest fit to one threefold level has a split-off energy of 45 meV, with the reverse of the coupling's sign in p orbitals. That doesn't count as a value, since unrelated levels can fit so small an energy by chance.", "Without the coupling, the valence edge isn't a threefold level that lies clear of the other bands, so it gets no split-off energy.", "Spins at the valence edge: the band's two branches lie within 1 meV of each other. Near Γ they have no splitting that is linear in k, or one with a coefficient under 0.05 eV Å.", "Spins at the conduction edge: the band's two branches lie within 1 meV of each other. Near Γ they have no splitting that is linear in k, or one with a coefficient under 0.05 eV Å. The fit gives about 0.018, which is too small to be resolved here.", "The remaining notes are on the crystal's structure and ground state.", "Another structure of this formula, one built by analogy with a form of NdSiBO₅, in space group P3_1, lies 17 meV per atom below the crystal."]}, "run_times": {"this_property": ["r²SCAN+SOC single point with band energies (24 atoms, 48 k-points, with a search for the band edges over many further k-points): 59 s on 16 vCPUs (Intel Xeon)."]}}